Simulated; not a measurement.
{"formula": "Mn8O13F3", "space_group": "Pm", "property": "effective masses", "method": {"name": "r²SCAN+U without spin–orbit coupling or phonons, as the bare bands' conductivity masses, averaged over each edge's carriers at 300 K", "program": "The DFT code and BoltzTraP2 26.3.1"}, "notes": ["A carrier's mass is the harmonic mean over directions.", "The distance to the next band is the least at one k-point, among the states within 0.1 eV of the edge.", "The moments are held in their order, which a real crystal may have lost at 300 K. Another order, even of nearly the same energy, can halve or double a heavy mass.", "Values are capped at 50 mₑ. A heavier mass is only rough, and the interpolation's noise can make it far too light.", "These masses can depend strongly on the U, and with the same U two codes differed by a quarter in one of our tests. Real carriers in such a crystal may hop as small polarons, which are left out.", "The remaining notes are on the crystal's structure and ground state.", "In our tests on oxides, the gap in r²SCAN with a U missed measured ones by 0.5 eV on average, and was about as often too wide as too narrow.", "r²SCAN+U can choose the wrong magnetic order, or give one to a crystal that really has none."], "caution": "Some of these results are doubtful; see the notes after them.", "values": {"electron_mass_mₑ": 3.4, "electron_masses_by_direction_mₑ": {"along b": 2.2, "along a": 2.4, "normal to the ab plane": "over 50"}, "electron_density_of_states_mass_mₑ": 3.2, "effective_density_of_conduction_states_at_300_K_per_cm3": 1.5e+20, "distance_to_the_next_conduction_band_of_its_spin_eV": 0.06, "hole_mass_mₑ": 2.3, "hole_masses_by_direction_mₑ": {"along b": 0.81, "along a": 13, "normal to the ab plane": "over 50"}, "hole_density_of_states_mass_mₑ": 3.9, "effective_density_of_valence_states_at_300_K_per_cm3": 2e+20, "distance_to_the_next_valence_band_of_its_spin_eV": 0.37}, "structure": {"cell": {"a": 4.548, "b": 5.838, "c": 9.088, "beta": 94.36}, "sites": [["Mn", "1a", 0, 0, 0], ["Mn", "1a", 0.0295, 0, 0.4867], ["Mn", "1b", 0.0285, 0.5, 0.9859], ["Mn", "1b", 0.0377, 0.5, 0.4824], ["Mn", "2c", 0.4981, 0.2413, 0.2482], ["Mn", "2c", 0.5665, 0.2512, 0.7209], ["O", "1a", 0.329, 0, 0.3418], ["O", "1a", 0.6787, 0, 0.1548], ["O", "1a", 0.742, 0, 0.631], ["O", "1b", 0.3249, 0.5, 0.3424], ["O", "1b", 0.7415, 0.5, 0.6324], ["O", "2c", 0.2048, 0.2506, 0.0948], ["O", "2c", 0.2291, 0.2512, 0.5843], ["O", "2c", 0.8333, 0.2505, 0.3893], ["O", "2c", 0.8396, 0.2491, 0.8835], ["F", "1a", 0.3685, 0, 0.8198], ["F", "1b", 0.3604, 0.5, 0.8261], ["F", "1b", 0.6824, 0.5, 0.1497]], "relaxed_in": "r²SCAN+U (U = 1.7 eV on Mn)", "starting_structure": "a calculated one from the Materials Project"}, "ground_state": {"method": "r²SCAN+U", "program": "dft", "energy_above_hull_meV_per_atom": 32, "magnetic_order": "antiferromagnetic"}, "notes_on_the_results": {"notes": ["Electrons: 2.17 mₑ along b, 2.42 along a and 490 normal to the ab plane, with a harmonic mean of 3.42. Their density-of-states mass, with all bands and valleys, is 3.24 mₑ. At the edge's own wavevector, the next band of its spin lies 0.14 eV higher. Among the states within 0.1 eV of the edge, that vertical distance falls to about 0.06 eV.", "Holes: 0.81 mₑ along b, 13.2 along a and 18000 normal to the ab plane, with a harmonic mean of 2.30. Their density-of-states mass, with all bands and valleys, is 3.93 mₑ. At the edge's own wavevector, the next band of its spin lies 0.41 eV lower. Among the states within 0.1 eV of the edge, that vertical distance falls to about 0.37 eV.", "HSE06 puts a band edge in another valley, so the masses may differ from these.", "The gap of these bands, 0.28 eV, is well under HSE06's, 0.85, but HSE06 can overstate the gaps of such compounds, so either may be the nearer.", "The real crystal may be a metal, without these band edges.", "The magnetic cell is twice as large as the crystal's primitive cell. That folds the bands, so the next band can be the same one, brought from another wavevector."], "on_the_method": {"known_error": "We have no test on magnets or on bands as narrow as its electrons', whose masses depend strongly on the functional and the U, and whose real carriers often hop as small polarons."}}, "run_times": {"this_property": ["r²SCAN+U single point with band energies, 8 runs (48 atoms, 80 k-points, spin-polarised): from 39 s (bands at 1 k-point) to 4.9 min (bands at 251 k-points) on 16 vCPUs (AMD EPYC), summing to 23 min.", "BoltzTraP2, band interpolation and Boltzmann transport (48 atoms, 8 bands, 504 irreducible k-points): 6 s on 4 vCPUs (AMD EPYC).", "Together these used 6.3 vCPU-hours."]}}